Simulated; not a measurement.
{"formula": "C6H6AgNO3S", "space_group": "P2_1/c", "property": "orbital make-up of the electronic states", "method": {"name": "r²SCAN+rVV10, with Löwdin's projections of the states", "program": "our DFT code", "known_error": "In our tests on 61 crystals, our DFT code and VASP agreed within 0.05 eV on a centre and 1 point on a share nine times in ten, but another choice of orbitals often changes a share by 10 to 60% of itself, and typically moves a centre by 0.1 eV, or by 0.3 for an early metal's d and 0.7 for a metal's p."}, "notes": ["Our DFT code projects the states on free atoms' orbitals, made orthogonal by Löwdin's method, and our own script averages over energy, so counts and shares are approximate.", "A shell's centre is the mean energy of the middle 80% of its filled states, over all its element's atoms, and its marks are the means around their 10% and 90% points. Its count includes its share of the bonds, so a formally empty shell has one too.", "Energies are from the valence-band top, and states are counted down to −12 eV. A shell may have gaps between its marks, so its centre is a mean and needn't be a level. Weight in a distant band can pull a mark far out, and the centre too.", "The shares of the highest filled and the lowest empty state are means over any states that are degenerate with them. Those within 0.3 eV can differ, since a flatter band nearby can outweigh that state.", "The rest of the states lies in shells that aren't named, such as most elements' outer s, or in no orbital, as between the atoms. Most metals' empty p shells aren't projected on, so their neighbours' counts and shares take in part of that weight.", "The remaining notes are on the crystal's structure and ground state.", "r²SCAN+rVV10 puts Cu's and Ag's filled d levels too high, so such a compound's gap is typically 0.6 to 1.1 eV too narrow, and can close."], "caution": "Some of these results are doubtful; see the notes after them.", "values": {"filled_shells": {"Ag 4d": {"electrons_per_atom": 9.9, "centre_eV": -1.58, "lower_mark_eV": -3.3, "upper_mark_eV": -0.7}, "C 2p": {"electrons_per_atom": 2.9, "centre_eV": -5.11, "lower_mark_eV": -10.0, "upper_mark_eV": -1.3}, "O 2p": {"electrons_per_atom": 4.9, "centre_eV": -4.06, "lower_mark_eV": -7.6, "upper_mark_eV": -1.5}, "N 2p": {"electrons_per_atom": 4.1, "centre_eV": -6.1, "lower_mark_eV": -9.3, "upper_mark_eV": -1.5}, "H 1s": {"electrons_per_atom": 0.6, "centre_eV": -6.56, "lower_mark_eV": -10.3, "upper_mark_eV": -3.5}, "S 3p": {"electrons_per_atom": 1.5, "centre_eV": -7.42, "lower_mark_eV": -10.6, "upper_mark_eV": -4.7}}, "shares_within_0.3_eV_of_the_valence_band_top_percent": {"C 2p": 36, "Ag 4d": 29, "N 2p": 21, "O 2p": 8, "the rest": 7}, "shares_within_0.3_eV_of_the_conduction_band_bottom_percent": {"C 2p": 76, "O 2p": 3, "S 3p": 2, "N 2p": 1, "H 1s": 1, "the rest": 17}, "shares_of_the_highest_filled_state_percent": {"C 2p": 40, "Ag 4d": 24, "N 2p": 21, "O 2p": 9, "the rest": 6}, "shares_of_the_lowest_empty_state_percent": {"C 2p": 63, "O 2p": 4, "S 3p": 2, "H 1s": 1, "N 2p": 1, "the rest": 29}}, "structure": {"cell": {"a": 9.104, "b": 8.778, "c": 9.383, "beta": 100.9}, "sites": [["Ag", "4e", 0.0398, 0.2173, 0.1153], ["C", "4e", 0.3257, 0.093, 0.6258], ["C", "4e", 0.3716, 0.615, 0.7571], ["C", "4e", 0.3812, 0.0334, 0.7633], ["C", "4e", 0.4224, 0.1648, 0.5476], ["C", "4e", 0.4265, 0.676, 0.8941], ["C", "4e", 0.4674, 0.5433, 0.6793], ["O", "4e", 0.1067, 0.5046, 0.7608], ["O", "4e", 0.1247, 0.7263, 0.2069], ["O", "4e", 0.1652, 0.5822, 0.5285], ["N", "4e", 0.1712, 0.0803, 0.5673], ["H", "4e", 0.127, -0.0101, 0.613], ["H", "4e", 0.1519, 0.0657, 0.4573], ["H", "4e", 0.3053, 0.522, 0.3231], ["H", "4e", 0.3513, 0.7319, 0.9546], ["H", "4e", 0.3789, 0.2103, 0.4403], ["H", "4e", 0.4221, 0.4945, 0.5744], ["S", "4e", 0.1792, 0.6202, 0.6827]], "relaxed_in": "r²SCAN+rVV10", "starting_structure": "a measured one from the Crystallography Open Database"}, "ground_state": {"method": "r²SCAN+rVV10", "program": "our DFT code", "energy_above_hull_meV_per_atom": 235, "magnetic_order": "none"}, "notes_on_the_results": {"notes": ["What a shell has below the lowest energy that is counted, as in the 2s bands of N, O and F, is left out, so its count can be short. That limit may run through a band here, so the marks and centres of C 2p, H 1s and S 3p may depend on it."]}, "run_times": {"this_property": ["Our DFT code, r²SCAN+rVV10 single point with density of states (72 atoms, 3×3×3 k-mesh, 294-point k-mesh for the density of states): 5.1 min on 16 vCPUs (AMD EPYC)."]}}